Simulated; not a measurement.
{"formula": "Ag3AsO4", "space_group": "P-43n", "property": "pair of antisites", "of": {"defect": "Ag and As on each other's sites", "charge": 0}, "method": {"name": "r²SCAN supercell, relaxed in a fixed cell", "program": "dft", "known_error": "It wasn't checked against measurement; in seven tests a larger cell changed it by up to 0.34 eV, and may change it by more where the two atoms aren't neighbours or leave their sites."}, "notes": ["Only the neutral defect was calculated, though in a crystal with a gap a charged one may cost less.", "The remaining notes are on the crystal's structure and ground state.", "A real form can lie above another if it is made at high pressure or temperature. DFT can also misrank two forms, as r²SCAN puts rutile above anatase, and hcp Co above bcc.", "r²SCAN puts Cu's and Ag's filled d levels too high, so such a compound's gap is typically 0.8 to 1.5 eV too narrow, and can close."], "caution": "The crystal's structure or ground state is in some doubt; see the notes after the results.", "structure": {"cell": {"a": 6.139}, "sites": [["Ag", "6c", 0.25, 0.5, 0], ["As", "2a", 0, 0, 0], ["O", "8e", 0.1601, 0.1601, 0.1601]], "relaxed_in": "r²SCAN", "starting_structure": "a calculated one from the Materials Project"}, "values": {"energy_to_exchange_two_nearby_atoms_eV": null}, "ground_state": {"method": "r²SCAN", "program": "dft", "energy_above_hull_meV_per_atom": 9, "magnetic_order": "none"}, "notes_on_the_results": {"notes": ["Its energy isn't settled. The electrons or holes that it frees crowd the bands of so small a supercell, which can make its energy far too high. In a supercell of 64 atoms that repeats every 10.6 Å, the calculation gave 4.29 eV for the exchange of Ag–As (3.43 Å). That is after 0.63 eV was taken off, by an estimate, for electrons or holes that crowd the bands. The swap is set against the supercell relaxed without it, which lies 0.09 eV under the undistorted crystal. A lone swap's energy in this crystal may be very different, so nothing here counts as a value. A learned potential (PET-OMat) finds the crystal itself ready to distort, as DFT does, so DFT started from the undistorted crystal. Other minima weren't looked for, and one may be lower.", "The remaining notes are on the crystal's structure and ground state.", "The crystal lies 9 meV per atom above another structure of this formula, one built by analogy with a form of Ag₃VO₄, in space group C2/c."]}, "run_times": {"this_property": ["The learned potential PET-OMat, relaxations of a supercell with an antisite pair (64 atoms, 1 defect position): 77 s on 16 vCPUs (AMD EPYC).", "r²SCAN relaxation in a fixed cell, 3 runs (64 atoms, 3×3×3 k-mesh): from 2.2 min (7 steps) to 4.3 min (13 steps) on 16 vCPUs (AMD EPYC), summing to 10 min.", "r²SCAN single point, 3 runs (64 atoms): from 2.0 min (3×3×3 k-mesh, spin-polarised) to 6.6 min (6×6×6 k-mesh) on 16 vCPUs (AMD EPYC), summing to 15 min.", "r²SCAN single point, 2 runs (16 atoms): 12 s (108 k-points) and 38 s (864 k-points) on 4 vCPUs (AMD EPYC).", "Together these used 7.1 vCPU-hours.", "Its runs, timed or not, include those on the perfect crystal."]}}